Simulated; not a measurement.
{"formula": "Sr4N2Cl5", "space_group": "Immm", "property": "refractive index and optical absorption", "method": {"name": "r²SCAN+rVV10 by independent particles, moved to HSE06's gap, without excitons, local fields, phonons or spin–orbit coupling", "program": "dft", "known_error": "We have no test on magnets, and in our tests on 54 other crystals with direct gaps over 1.2 eV, it missed the refractive index measured below the gap by 3% on average."}, "notes": ["The onsets share the error of HSE06's gap. We have no test on such magnets, and in our tests on 44 magnetic insulators of 3d metals HSE06 missed the measured gap by 0.7 eV on average.", "The remaining notes are on the crystal's structure and ground state.", "r²SCAN+rVV10 can choose the wrong magnetic order, or give one to a crystal that really has none."], "caution": "Some of these results are doubtful; see the notes after them.", "values": {"refractive_index_at_long_wavelengths": 1.86, "electronic_permittivity": 3.45, "refractive_index_at_589_nm": 1.98, "refractive_index_at_589_nm_by_polarisation": {"along a": 2.15, "along b": 1.81, "along c": 1.96}, "birefringence_at_long_wavelengths": 0.113, "birefringence_at_589_nm": 0.337, "abbe_number": null, "onset_of_direct_absorption_at_1_per_μm_eV": 2.27, "onset_above_band_gap_eV": 0.76, "onset_of_direct_absorption_at_10_per_μm_eV": 2.31, "direct_absorption_at_589_nm_per_μm": 0.033, "efficiency_of_an_ideal_solar_cell_0.5_μm_thick_by_direct_absorption_percent": 6.5}, "structure": {"cell": {"a": 4.119, "b": 7.594, "c": 17.122}, "sites": [["Sr", "4g", 0, 0.2858, 0], ["Sr", "4i", 0, 0, 0.3166], ["N", "4i", 0, 0, 0.4608], ["Cl", "2b", 0, 0.5, 0.5], ["Cl", "8l", 0, 0.2309, 0.1683]], "relaxed_in": "r²SCAN+rVV10", "starting_structure": "a calculated one, made by putting other elements into a structure from the Materials Project or the Crystallography Open Database and relaxing it with the learned potential PET-OMat"}, "ground_state": {"method": "r²SCAN+rVV10", "program": "dft", "energy_above_hull_meV_per_atom": 33, "magnetic_order": "antiferromagnetic"}, "notes_on_the_results": {"notes": ["Every transition is moved up by 0.91 eV, which makes the least direct gap 1.62 eV, as in HSE06. The band gap in HSE06 is 1.51 eV, and without phonons nothing is absorbed between the two.", "The transition across r²SCAN+rVV10's least direct gap is forbidden or nearly so: its Kane energy 2|p|²/m is under 0.01 eV. The first transition at that point whose mean Kane energy is 1 eV or more lies 3.02 eV higher.", "Direct absorption that is under 1 per μm, but can still matter in a thick piece, begins at the least direct gap of 1.62 eV.", "The polarisations' onsets lie close together: their spread, from where one reaches 1 per μm to where all do, is 0.07 eV.", "Up to 9 eV, the mean ε₂, smoothed by 0.1 eV, has peaks of 0.93 at 2.3 eV, 2.7 at 4.6 eV and 2.2 at 5.7 eV.", "Light of 589 nm lies above the direct gap, so the index there is the real part of a complex one, which we haven't tested and which can change fast with the wavelength. The mean index doesn't rise from 656 nm to 486, where it is 1.93 and 1.82, so it has no Abbe number.", "Sunlight (AM1.5G) offers 28.6 mA/cm² above the band gap of 1.51 eV, of which a film 500 nm thick on a mirror, with no reflection at its front, absorbs 6.1 by direct transitions. With only the radiative loss of a perfect absorber with that gap, a film's efficiency would be 6.5%. That is as uncertain as the absorption near the edge.", "The shift exceeds the gap that it corrects, so the strength of the absorption near the edge is uncertain. Where that absorption is strong, the index is uncertain too, even at long wavelengths. In a magnet one shift for all transitions is crude, and those within an ion's own shell, which colour many such crystals, are missing. Local fields, which are strong in a molecule or a molecular ion, would lower the index most along its bonds, and can halve the birefringence.", "The remaining notes are on the crystal's structure and ground state.", "Where a spin is spread over several atoms, as here, the gap in r²SCAN+rVV10 was typically about half of HSE06's in our tests."]}, "run_times": {"this_property": ["HSE06 single point with band energies (22 atoms, 20 k-points, bands at 4 k-points, spin-polarised): 74 s on 32 vCPUs (Intel Xeon).", "r²SCAN+rVV10 single point with independent-particle optics (22 atoms, 96 k-points, 48-point k-mesh for the optics, 223 bands, k·p interpolation between the k-points, spin-polarised): 1.9 min on 16 vCPUs (AMD EPYC).", "r²SCAN+rVV10 single point with independent-particle optics (22 atoms, 96 k-points, 1 k-point for the optics, 73 empty bands, spin-polarised): 1.8 min on 16 vCPUs (Intel Xeon).", "Together these used 99 vCPU-minutes."]}}